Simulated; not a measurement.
{"step": "ScCl2* + H* → ScCl* + HCl*", "face": "ScSi(010)", "about": "Part of a network of reactions for the thermal atomic layer deposition of ScSi on itself. The slab was cut from the crystal at rev-vdW-DF2's lattice (a = 3.975, b = 9.870, c = 3.658 Å), and is 7.6 Å thick, with its lowest 50% of atoms held and Sc and Si outermost. In rev-vdW-DF2 it had the lowest surface energy of 26 endings of 9 low-index faces that aren't polar, each in its smallest cell, at chemical potentials midway between those of the film's equilibria with its two neighbouring solids. In rev-vdW-DF2's tests of this slab with Cl, CO and an adatom, a finer k-mesh than the energies' moved an energy of adsorption by up to 0.01 eV (0.6%), a wider cell (where the site was the same) by 0.007 eV (0.3%), and more held layers by 0.02 eV (1.1%), where the percentages are of those energies' mean size. Its low work function can bring the program's warning of density in the vacuum, but 7.5 Å more vacuum moved the energies of HN(CH₃)₂, CH₃ and Br by at most 0.001 eV (0.1% of their binding).", "method": "Plane-wave PAW DFT in our DFT code. rev-vdW-DF2 made the structures and vibrations, from starts that learned potentials proposed, and r²SCAN+rVV10, optB88-vdW and RPBE are single points on those structures. optB88-vdW is close kin to rev-vdW-DF2, so their agreement shows little, and RPBE has no dispersion, so it binds large fragments too weakly. A star marks what is adsorbed. Each fragment is alone in its cell on a clean face, where a film that grows is crowded and rough. Energies are electronic, with no zero-point energy unless they say so. The slab is Sc32Si32, with its lowest 32 atoms held, in a cell of 1.16 nm² by 25 Å, with a dipole correction. Its k-mesh is 2×2 shifted for structures and 3×3 for energies, which are extrapolated from a Gaussian smearing of 0.2 eV. Each energy had a search for lower electronic states. rev-vdW-DF2's also tested for a magnet, and the other methods have spin only where it found one. Reactants and products are each at their lowest found, and apart, from runs that aren't among those timed here.", "search": "The learned potential PET-MAD began 36 scans and 80 guesses with the bonds half made, and refined the lowest.", "known_errors": ["Against 9 binding energies of H, O and small molecules on Ru, Rh and Ir, derived from measurements, the mean absolute error was 0.33 eV (29% of the mean size) in rev-vdW-DF2, 0.49 (43%) in r²SCAN+rVV10, 0.33 (29%) in optB88-vdW and 0.29 (25%) in RPBE. In rev-vdW-DF2, all of them were too strong. RPBE's error is mostly that of NH₃ and two alkanes, which it binds too weakly or not at all. In rev-vdW-DF2, 7 differences between them of over 0.2 eV (0.61 on average) were 25% off, and 100% had the right sign. So rev-vdW-DF2 missed our pass mark (0.2 eV and 25%, with differences under 50% off and 85% right in sign). Trends between faces are barely tested. No measured case had a halogen, a precursor or a large ligand, or was on Mo or a compound.", "In all 26 whole reactions that were checked against tabulated enthalpies (of metal halides, carbonyls and RuO₄), all four methods put the way from the gaseous precursor to the film too far uphill, by a mean 1.6 to 1.9 eV a molecule (47% to 57% of the mean size). Their spread doesn't show this error, and how it's shared among the steps is unknown.", "A random 162 steps were searched again on PET-MAD alone, about three times as hard and from another seed. In rev-vdW-DF2 its top was over 0.1 eV lower (about 14% of a typical barrier) in 24, and that much higher in 11. Only 10 of the lower ones were converged saddles that lead to the products, and those were at most 0.5 eV lower.", "As a test of the program alone, VASP made r²SCAN+rVV10 single points on the same structures for 1099 steps of smaller fragments without spin. Its barriers differed from our DFT code's by a mean 0.004 eV (0.6% of their mean size), and by at most 0.03."], "outcome": "Its barrier is unknown, which doesn't show that the step is slow. The search with the potential found no path from these reactants to these products.", "notes": ["HCl* has no energy, as it relaxed to Cl* + H*."], "run_times": ["a search for a fragment's poses with the learned potential PET-MAD (67 atoms): 382 s on 16 vCPUs (Intel Xeon).", "a search for a step's saddles with the learned potential PET-MAD (68 atoms): 2,025 s on 16 vCPUs (Intel Xeon)."]}